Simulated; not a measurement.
{"capacitor": "A film of polar (Pca2₁) Hf₀.₅Zr₀.₅O₂ (001), 8 cation planes thick, at the polar bulk's lattice, between HfN(001) electrodes", "model": "It's a periodic stack at 0 K, which starts as one domain with abrupt, coherent interfaces, though the search may move their outermost anions. One slab of the electrode joins the film's top to the next image's bottom, which shorts the capacitor. The cell's area is 52.8 Å², each plane has 4 of the film's cations, and the electrodes are strained onto it. The alloy is one ordered arrangement, with the same composition in every layer, so its gap can differ from a random alloy's. Unless a change is named, the film starts stoichiometric, with each face ending in half of a plane of O, one for each outermost cation. Polarisation is counted from the cubic fluorite's, with every O kept between its two planes of cations.", "method": "Plane-wave PAW DFT in VASP 6.6.1 at 520 eV, with 4 irreducible k-points, Gaussian smearing of 0.15 eV and no spin. For each face the learned potential PET-MAD proposed structures, from a basin-hopping search of the registry and the outermost atoms' places, at one orientation of the electrode. Where it found several low ones, they were ranked by three DFT steps each, in a film of 6 cation planes whose middle was held as in the bulk. The whole stack's atoms and its third cell vector were then relaxed in r²SCAN+rVV10, with PET-MAD proposing the steps. Every other method is a single point on that structure. A barrier is the distance from the Fermi level to the film's band edge, extrapolated to its outermost cations along the straight line of the electrostatic potential at its middle's atoms, whose slope is the field. In a polar (001) fluorite that line is fitted with a tail from each face, which falls to 31% a plane, so its field is the one that the middle would have without the faces' distortions. r²SCAN+rVV10's edges are those of a crystal that repeats the film's middle, on a Γ-centred mesh and without spin–orbit coupling. Each other method's edges are those, moved by its difference from r²SCAN+rVV10 in the bulk. r²SCAN+rVV10, PBEsol, LDA and RPBE, whose gaps are too small, are each self-consistent in the whole stack, as is TASK, whose gap is wider. The values with HSE06's edges keep r²SCAN+rVV10's potential and Fermi level in the stack. The polarisation is the Berry phase of the crystal that repeats the middle, and the displacement field adds the electrons' response to the film's field, by PBEsol's optical permittivity. A layer's offset is null where it lacks a fifth or more of the bulk's anions. A contact is a pair within 1.2 times the sum of its covalent radii, and isn't a bond where anions lie between two metals.", "known_errors": "These ideal interfaces miss our marks against measured ones, which are rough, oxidised and full of defects. Our 52 barriers with HSE06's edges are a mean of 0.6 eV (28%) off, counting three that we couldn't calculate as wholly wrong, and their changes between electrodes 0.47 eV (94%), with 71% of signs right. In GaN the Fermi level always came out too near the valence band, by up to 1.2 eV. In our own tests, HSE06 in the whole stack differed from its edges alone by a mean of 0.15 eV, and by up to 0.7 (25%). An electrode twice as thick moved two stacks' barriers by up to 0.07 eV (3%), and Quantum ESPRESSO matched VASP's PBEsol barriers to a mean of 0.01 eV (under 1%). The barriers' changes on switching also miss our mark. Eight are a mean of 0.7 eV (130%) from measured ones, which is worse than guessing no change. SrRuO₃'s screening length on BaTiO₃ is 2.1 and 3.4 times two measured ones. An electrode twice as thick moved two stacks' changes by 0.05 eV (14 and 10%). Faces of nearly the same energy can have very different barriers, and the search can miss a lower one. Between HfO₂, Hf₀.₅Zr₀.₅O₂ and ZrO₂ on one electrode, beyond the usual shift between those films, 30% of the barriers differed by over 0.25 eV (14% of their mean), and the worst by 2.5 eV, which can reverse the change on switching. So such a difference may come from the face that was found, and not from the film or electrode.", "numerical_checks": "The relaxation took 8 DFT points, and left a largest force of 0.026 eV/Å. With the faces' tails fitted, r²SCAN+rVV10's voltage across the film, as the top's barrier less the bottom's, is -0.99 V, where a plain line gives -0.60. A single point with spin ended with no moment over 0.05 µB. A finer k-mesh moves PBEsol's barriers by up to 0.045 eV (1.1% of its gap), and the voltage across the film from -0.933 to -0.913 V (by 2%).", "the_film's_bulk": {"lattice": "stress-free", "atoms_in_its_cell": 12, "that_cell's_r²SCAN+rVV10_edges_A": [5.245, 5.035, 5.057], "angles_deg": [90.0, 90.0, 90.0], "gaps_eV": {"r²SCAN+rVV10": 4.59, "PBEsol": 4.03, "LDA": 3.97, "RPBE": 4.14, "TASK": 5.33, "HSE06": 5.75}, "the_polar_phase's_r²SCAN+rVV10_polarisation_across_the_film_uC_per_cm2": 54.7, "its_PBEsol_optical_permittivity": 5.22}, "the_electrodes": {"crystal": "rock-salt HfN", "face": "HfN(001)", "r²SCAN+rVV10_bulk_a_b_c_A": [4.513, 4.513, 4.513], "principal_strains_to_fit_the_film_percent": [4.0, -0.2], "atomic_planes": 5, "atoms_in_its_first_plane": {"Hf": 5, "N": 5}}, "on_switching": {"about": "The downward state is the upward one inverted. Each polarity has its own lowest interfaces, so these include any change in their bonding or registry, which a real electrode may not follow. The effective screening length is ε₀ times the barrier's change over the displacement field's, and is negative where that bonding outweighs the imperfect screening.", "either_electrode": {"electron_barrier_with_the_polarisation_pointing_away_less_towards_it_eV": {"r²SCAN+rVV10": 0.99, "PBEsol": 0.93, "LDA": 0.94, "RPBE": 0.92, "TASK": 1.06, "the_methods_agree_in_sign": "yes", "PBEsol_on_a_finer_k-mesh": 0.91}, "r²SCAN+rVV10_effective_screening_length_A": 0.103}}, "polarised_upwards": {"outcome": "It stays polar, with 83% of the bulk's polarisation across its middle, though at a face it became distorted.", "between_the_outermost_cation_planes_A": 18.12, "barriers_at_the_bottom_and_top_eV": {"HSE06's edges on r²SCAN+rVV10's line-up": {"for_electrons": [2.39, 1.4], "for_holes": [3.36, 4.35]}, "r²SCAN+rVV10": {"for_electrons": [1.97, 0.98], "for_holes": [2.63, 3.62]}, "PBEsol": {"for_electrons": [1.79, 0.86], "for_holes": [2.23, 3.17]}, "LDA": {"for_electrons": [1.78, 0.84], "for_holes": [2.2, 3.14]}, "RPBE": {"for_electrons": [1.8, 0.88], "for_holes": [2.34, 3.26]}, "TASK": {"for_electrons": [2.2, 1.14], "for_holes": [3.13, 4.19]}, "PBEsol_on_a_finer_k-mesh": {"for_electrons": [1.75, 0.83], "for_holes": [2.28, 3.19]}}, "upward_field_in_the_film_MV_per_cm": {"r²SCAN+rVV10": -5.5, "PBEsol": -5.2, "LDA": -5.2, "RPBE": -5.1, "TASK": -5.9}, "r²SCAN+rVV10_in_the_middle": {"upward_polarisation_of_its_structure_at_no_field_uC_per_cm2": 45.2, "upward_displacement_field_uC_per_cm2": 42.7, "strain_across_the_film_percent": 0.3}, "r²SCAN+rVV10_cation_planes_from_the_bottom": {"height_A": [0.0, 2.88, 5.42, 7.96, 10.5, 13.03, 15.58, 18.12], "cations'_offset_above_their_layer's_anions_A": [null, 0.32, 0.23, 0.25, 0.25, 0.24, 0.24, null], "that_offset_in_the_bulk_A": [0.29, 0.29, 0.29, 0.29, 0.29, 0.29, 0.29, 0.29], "states_at_the_Fermi_level_per_eV_and_cation": [0.031, 0.0015, 0.00011, 1.5e-05, 7.6e-05, 0.0012, 0.018, 0.11], "nearest_phase_of_each_pair_of_neighbouring_layers": ["distorted", "polar upwards, but distorted", "polar upwards", "polar upwards", "polar upwards", "polar upwards", "polar upwards"], "cations'_mean_Bader_charge_e": [2.59, 2.67, 2.67, 2.67, 2.67, 2.67, 2.66, 2.39]}, "r²SCAN+rVV10_interfaces": {"bottom": {"outermost_cations_to_the_electrode's_first_plane_A": 2.78, "that_plane's_buckling_A": 0.22, "outermost_non-metals'_heights_beyond_those_cations_A": {"O": [0.71, 0.73, 0.74, 0.76]}, "contacts_from_the_film_to_the_electrode": [{"pair": "O–Hf", "per_nm2": 9.5, "shortest_and_mean_A": [2.1, 2.11]}, {"pair": "Zr–N", "per_nm2": 1.9, "shortest_and_mean_A": [2.33, 2.33]}, {"pair": "Hf–N", "per_nm2": 3.8, "shortest_and_mean_A": [2.65, 2.71]}, {"pair": "Zr–Hf", "per_nm2": 11.4, "shortest_and_mean_A": [3.2, 3.44]}, {"pair": "Hf–Hf", "per_nm2": 15.1, "shortest_and_mean_A": [3.38, 3.64]}], "the_film_is_reconstructed_here": "Its outermost cations lie up to 2.1 Å from the bulk's sites, and its atoms under the outermost cations lie up to 2.0 Å from the bulk's sites.", "Bader_charge_of_the_electrode's_nearer_half_e_per_nm2": 1.98, "outermost_non-metals'_mean_Bader_charges_e": {"O": -1.37}, "search": "PET-MAD relaxed 192 structures, and DFT tried 4. In J/m² over the chosen one they had 0.01, 0.02, 0.00, 0.11 in r²SCAN+rVV10, roughly, and -0.04, -0.02, 0.00, 0.12 on PET-MAD."}, "top": {"outermost_cations_to_the_electrode's_first_plane_A": 2.55, "that_plane's_buckling_A": 0.34, "outermost_non-metals'_heights_beyond_those_cations_A": {"O": [0.5, 0.55, 0.56, 0.57]}, "contacts_from_the_film_to_the_electrode": [{"pair": "O–Hf", "per_nm2": 7.6, "shortest_and_mean_A": [2.08, 2.1]}, {"pair": "Zr–N", "per_nm2": 3.8, "shortest_and_mean_A": [2.39, 2.53]}, {"pair": "Hf–N", "per_nm2": 3.8, "shortest_and_mean_A": [2.39, 2.42]}, {"pair": "Zr–Hf", "per_nm2": 15.1, "shortest_and_mean_A": [3.18, 3.52]}, {"pair": "Hf–Hf", "per_nm2": 15.1, "shortest_and_mean_A": [3.21, 3.51]}], "Bader_charge_of_the_electrode's_nearer_half_e_per_nm2": 0.22, "outermost_non-metals'_mean_Bader_charges_e": {"O": -1.36}, "search": "PET-MAD relaxed 192 structures, and DFT tried 4. In J/m² over the chosen one they had 0.02, 0.03, 0.00, 0.01 in r²SCAN+rVV10, roughly, and -0.12, -0.11, 0.00, 0.01 on PET-MAD."}}, "r²SCAN+rVV10_structure": {"formula": "O64Zr16Hf41N25", "cell_A": [[5.247, 5.035, 0.0], [-5.244, 5.035, 0.0], [1.075, -2.032, 32.471]], "only_these_atoms_are_printed": "those from 0.7 Å inside the outermost cations' planes to 3.7 Å outside", "atoms_x_y_z_A": "Hf -0.14 4.98 -2.84; Hf 0.89 8.05 -2.82; Hf -3.21 6.02 -2.82; Hf 3.03 3.95 -2.81; N -1.15 7.02 -2.81; N 0.93 2.95 -2.80; N -2.16 3.96 -2.77; Hf -1.11 1.95 -2.76; N 1.93 6.00 -2.74; N 5.16 5.01 -2.62; O -3.02 5.73 -0.76; O 1.15 8.09 -0.74; O -0.11 4.95 -0.73; O 2.97 4.22 -0.71; O -1.56 1.97 -0.66; Zr 1.72 5.96 -0.43; Hf -1.87 3.95 -0.13; Hf -4.94 4.92 0.10; Zr 2.58 2.48 0.45; Zr -2.85 5.70 18.05; Hf -0.54 2.09 18.10; Hf 0.63 7.74 18.14; Zr 2.85 4.36 18.18; O 5.14 5.03 18.61; O 1.95 6.16 18.66; O -1.17 6.81 18.67; O 1.35 2.68 18.69; N -1.02 2.02 20.44; N 3.08 4.01 20.53; N 0.90 7.99 20.56; N -3.19 5.93 20.68; Hf -2.18 3.91 20.71; Hf 5.16 5.01 20.72; Hf 1.03 3.01 20.75; Hf -1.11 6.94 20.75; N -0.05 4.97 20.77; Hf 1.99 5.99 20.77"}}, "run_times": ["r²SCAN+rVV10 relaxation of the film's bulk crystal in VASP (12 atoms): 974 s on 32 vCPUs (AMD EPYC).", "r²SCAN+rVV10, PBEsol, LDA, RPBE, TASK band edges of the film's bulk crystal in VASP (12 atoms): 110 s on 32 vCPUs (AMD EPYC).", "HSE06 band edges of the film's bulk crystal in VASP (12 atoms): 2,856 s on 32 vCPUs (AMD EPYC).", "r²SCAN+rVV10 Berry phases and PBEsol optical permittivity of the film's bulk crystal in VASP (12 atoms): 1,084 s on 32 vCPUs (AMD EPYC).", "r²SCAN+rVV10 relaxation of an electrode's bulk crystal in VASP (8 atoms): 1,082 s on 16 vCPUs (AMD EPYC).", "search for an interface's structure with the learned potential PET-MAD, 2 runs (98 atoms): 352 to 514 s each on 32 vCPUs (AMD EPYC, Intel Xeon).", "first relaxation of a capacitor with the learned potential PET-MAD, 8 runs (122 to 146 atoms): 17 to 35 s each on 8 vCPUs (AMD EPYC, Intel Xeon).", "r²SCAN+rVV10 relaxation of a capacitor in VASP, with steps from PET-MAD, 9 runs (122 to 146 atoms): 1,725 to 7,297 s each on 32 vCPUs (AMD EPYC, Intel Xeon).", "r²SCAN+rVV10 single point of a capacitor in VASP, with Bader charges by critic2 (146 atoms): 1,500 s on 32 vCPUs (AMD EPYC).", "PBEsol, LDA, RPBE single points of a capacitor in VASP (146 atoms): 1,206 s on 32 vCPUs (AMD EPYC).", "PBEsol single point of a capacitor in VASP (146 atoms): 2,077 s on 32 vCPUs (AMD EPYC).", "r²SCAN+rVV10 single point of a capacitor with spin in VASP (146 atoms): 3,678 s on 32 vCPUs (AMD EPYC).", "TASK single point of a capacitor in VASP (146 atoms): 879 s on 32 vCPUs (AMD EPYC).", "r²SCAN+rVV10 band edges and Berry phase of a crystal that repeats the film's middle in VASP (12 atoms): 75 s on 32 vCPUs (AMD EPYC)."]}